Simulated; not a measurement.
{"what": "the O 1s and Al 2p XPS lines at a defect", "defect": "interstitial H", "place": "0.3 Å into the amorphous SiO₂ from interface 2, amorphous Al₂O₃ over amorphous SiO₂", "stack": "amorphous Al₂O₃ on amorphous SiO₂", "series": ["XPS lines: interstitial H in a stack of amorphous Al₂O₃ on amorphous SiO₂, by its depth at interface 2, amorphous Al₂O₃ over amorphous SiO₂"], "model": "The clean cell has 235 atoms and is 11.0 × 11.0 Å in the plane. It repeats 11 Å of amorphous Al₂O₃ and 13 Å of amorphous SiO₂, with no vacuum. The periodic stack has 11 Å of amorphous Al₂O₃ and 13 Å of amorphous SiO₂, with two abrupt interfaces and no hydrogen. Both glasses were melted and quenched together, with walls to keep their cations from mixing, on the learned potential NEP89, and then annealed on the learned potential PET-MAD, while a restraint kept the layers from polarising along the normal. This one was chosen from 8 that r²SCAN relaxed, by their energies, gaps, built-in fields and odd coordinations. r²SCAN aged it by keeping whichever of 140 local disturbances lowered it, and relaxed its atoms and its period at a fixed area. It is one model of many possible local structures.", "method": "XPS binding energies by ΔSCF in VASP 6.6.1, with plane waves to 420 eV and PAW potentials, in the screened hybrid HSE06, the meta-GGA r²SCAN and the GGA PBEsol, each self-consistent. A binding energy is the total energy with one core electron taken from one atom, less the ground state's, with the atoms held. The valence electrons relax about the hole. The hole is spherical and has no spin, and the other core electrons are frozen, so there are no multiplets, spin–orbit splittings, satellites or widths. The structures were relaxed beforehand in our DFT code's HSE06. The runs have the one k-point (¼, ¼, ¼). The electron leaves the cell, and the hole's periodic images are removed by this study's own solution of Komsa and Pasquarello's model, with the layers' calculated optical permittivities. That leaves a lone hole at its nearest interface, with the thick layer on each side going on for ever, and with any layer of under 8.5 Å between them as it is. No layer has free carriers. The defect has the lowest form that a search found near its site, from starts that were built by rule or proposed by learned potentials. It's named as it was built, and its bonds show what it became. Only a few of the added and near atoms have a hole. Most near ones were picked for a bond to an added atom or for the largest change of their potential in our DFT code, so they aren't typical. Each charge has the spin that a search for lower electronic states found in our DFT code, and keeps it with the hole. Of the charges that stayed at the defect, those given are up to three that HSE06 has lowest as the Fermi level crosses the gap of amorphous Al₂O₃, with the one at its top, and the neutral one of a bare O vacancy. None under −4 was tried, and those over +4 only for some impurities and added protons. The defect's own images are removed by that model too, with static permittivities, and its cell is lined up with the clean stack at the far atoms. The PAW files are Al_GW, H, O and Si_GW. VASP's warning from BRMIX comes once, as a charged cell's run starts from neutral atoms' densities, and is harmless there. Where mixing didn't settle, a run went on by direct minimisation, and any error from FEXCP is that first try's.", "known_errors": "Against measurements, this study's HSE06 values (r²SCAN's at metals) were off on average by 0.32 eV (28.4%) in 55 shifts of atoms at interfaces or defects (with the right sign in 50 of the 51 of 0.3 eV or more), 0.33 eV (12.1%) in 16 shifts between layers (with the right sign in 16 of the 16 of 0.3 eV or more) and 0.42 eV (42% of a typical shift of 1 eV) in 38 lines counted from another element's or from a metal's Fermi level. Our marks are 25% with nine right signs in ten for each of the first two groups, and 0.5 eV for the third. By those, the first misses. Without GeO₂'s values, whose miss led us to change Ge's PAW file, the first group was 0.29 eV (26.6%) off, and the first misses. 49 more measured values have no calculated one. A measured peak's assignment to a bonding is itself often inferred, and some were measured on another shell, as Ga's and Ge's 3d. Of the shifts in the first two groups, O's 12 were 0.50 eV (32.1%) off. As a test of the frozen core, HSE06's shifts between gas molecules were set against all-electron ΔSCF in PySCF: O 1s was, on average over 15 shifts, 0.02 eV (1%) off; Al 2p was, on average over 2 shifts, 0.15 eV (12%) off. In r²SCAN, a cell of twice the area moved six shifts in three clean stacks by up to 0.04 eV (4% of a shift of 1 eV), and a 4 × 4 mesh of k-points by up to 0.01. A shift between two layers includes this model's interface dipole. Its error can only be judged from the band offsets, which have the functional's own error too. Over this study's defects the size checks average 0.02, 0.03 and 0.07 eV at charges 0, ±1 and ±2 (about 9, 3 and 6% of the initial-state changes), though far-reaching forms have none. At ±3 and ±4, where few have one, the correction for the defect's images averages 0.4 eV (25%). No higher charge has one, so those are the least sure. ", "notes": ["With the defect in charge −1, 4 bonds beyond the defect's own atoms have formed or broken, so the changes include a rearrangement of the stack."], "conventions": "A shift is positive where the binding energy is higher, and counts from a layer's mean line in the clean stack: O 1s and Al 2p from that of the amorphous Al₂O₃. A mean line is that of the layer's regular inner atoms, with their mean initial state and the mean screening of up to three of them. A shift's initial-state part is that of the core's Kohn–Sham level in the ground state, and its final-state part is the rest, which comes from how the hole is screened. Each binding energy is calculated as a difference from the same line in a gas, and put on an absolute scale by the measured O 1s at 539.9 eV in H₂O (as given in Huang, J. Chem. Theory Comput., 20, 7990, 2024) and Al 2p at 79.33 eV in Al(C₅H₇O₂)₃ (as given in Schaaf, Lawrence Berkeley Laboratory preprint LBL-4176, 1975, on an old scale that is probably about 0.2 eV low). A shift uses no measured value. The valence edge of amorphous Al₂O₃ is its bulk's, at the layer's middle in the clean stack, in each functional's own bands, and a crystal's includes spin–orbit coupling. Its distance from this cell's last filled level is our DFT code's, with r²SCAN's for PBEsol. A measurement from the Fermi level is higher by that level's height over the edge. An IAO charge is an atom's charge in our DFT code's intrinsic atomic orbitals, in HSE06, without the hole. Atoms keep their numbers in the clean stack. A depth counts from the plane that divides two layers, which an interface's own atoms can lie on either side of. Interface 1 is amorphous Al₂O₃ under amorphous SiO₂. Interface 2 is amorphous Al₂O₃ over amorphous SiO₂. Added atoms follow the last. A change is an atom's binding energy with the defect, less its own in the clean stack. Places in Å count from the defect's centre, with z across the layers. A size check is what a cell of twice the area, relaxed again, would add to a line's initial-state part, going by the potential at that atom in our DFT code's HSE06. The values don't include it.", "mean_lines_of_the_clean_stack": [{"line": "Al 2p", "layer": "amorphous Al₂O₃", "inner_atoms": 24, "of_which_a_hole_counts_in_the_mean": 3, "shift_eV": "the zero", "Al 2p binding energy from the valence edge of amorphous Al₂O₃, eV": {"HSE06": 72.06, "r²SCAN": 72.88, "PBEsol": 73.17}, "standard_deviation_of_their_initial_state_shifts_in_PBEsol_eV": 0.43, "slope_of_the_layer's_initial_state_shifts_along_z_in_PBEsol_eV_per_nm": -0.09, "part of the line that is screening by the other layers, in the continuum model, eV": 0.03}, {"line": "O 1s", "layer": "amorphous Al₂O₃", "inner_atoms": 36, "of_which_a_hole_counts_in_the_mean": 3, "shift_eV": "the zero", "O 1s binding energy from the valence edge of amorphous Al₂O₃, eV": {"HSE06": 528.57, "r²SCAN": 529.46, "PBEsol": 529.8}, "standard_deviation_of_their_initial_state_shifts_in_PBEsol_eV": 0.51, "slope_of_the_layer's_initial_state_shifts_along_z_in_PBEsol_eV_per_nm": -0.09, "part of the line that is screening by the other layers, in the continuum model, eV": 0.03}, {"line": "O 1s", "layer": "amorphous SiO₂", "inner_atoms": 33, "of_which_a_hole_counts_in_the_mean": 3, "shift_eV": {"HSE06": 0.68, "r²SCAN": 0.68, "PBEsol": 0.68}, "O 1s binding energy from the valence edge of amorphous Al₂O₃, eV": {"HSE06": 529.25, "r²SCAN": 530.14, "PBEsol": 530.48}, "standard_deviation_of_their_initial_state_shifts_in_PBEsol_eV": 0.16, "slope_of_the_layer's_initial_state_shifts_along_z_in_PBEsol_eV_per_nm": -0.02, "part of the line that is screening by the other layers, in the continuum model, eV": -0.04}], "the_same_atoms_in_the_clean_stack": [{"atom": "O74", "place": "1.2 Å into the amorphous Al₂O₃ from interface 2", "bonds_angstrom": {"Al40": 1.694, "Al1": 1.698}, "bond_angles_degrees": [129], "iao_charge": -0.94, "O 1s shift, eV": {"HSE06": -1.12, "r²SCAN": -1.09, "PBEsol": -1.05}, "parts_of_PBEsol's_shift_eV": {"initial_state": -1.04, "final_state": -0.01}}, {"atom": "Al17", "place": "1.2 Å into the amorphous Al₂O₃ from interface 2", "bonds_angstrom": {"O84": 1.696, "O97": 1.706, "O111": 1.797, "O181": 1.84}, "iao_charge": 1.38, "Al 2p shift, eV": {"HSE06": 0.28, "r²SCAN": 0.26, "PBEsol": 0.28}, "parts_of_PBEsol's_shift_eV": {"initial_state": 0.13, "final_state": 0.15}}, {"atom": "Al1", "place": "0.9 Å into the amorphous Al₂O₃ from interface 2", "bonds_angstrom": {"O74": 1.698, "O204": 1.749, "O185": 1.762, "O90": 1.816}, "iao_charge": 1.36, "Al 2p shift, eV": {"HSE06": -0.4, "r²SCAN": -0.4, "PBEsol": -0.33}, "parts_of_PBEsol's_shift_eV": {"initial_state": -0.51, "final_state": 0.18}}], "with_the_defect": [{"charge": "+1", "net_spin_moment_mu_B": 0, "Fermi levels at which our DFT code's HSE06 has it lowest of the charges that stayed at the defect, in eV over the valence edge of amorphous Al₂O₃ where that layer comes nearest, in a gap of 5.44 eV": [0.0, 3.91], "place": "0.4 Å into the amorphous Al₂O₃ from interface 2", "new_bonds_angstrom": {"O74–H236": 1.0}, "atoms_with_a_hole": [{"atom": "O74", "which": "bonded to the added H", "place": "1.2 Å into the amorphous Al₂O₃ from interface 2", "bonds_angstrom": {"H236": 0.998, "Al40": 1.774, "Al1": 1.797}, "bond_angles_degrees": [112, 119, 128], "iao_charge": -0.8, "O 1s shift, eV": {"HSE06": 2.65, "r²SCAN": 2.63, "PBEsol": 2.47}, "parts_of_PBEsol's_shift_eV": {"initial_state": 2.01, "final_state": 0.46}, "change_eV": {"HSE06": 3.76, "r²SCAN": 3.73, "PBEsol": 3.53}, "parts_of_PBEsol's_change_eV": {"initial_state": 3.05, "final_state": 0.48}, "size_check_eV": 0.07}, {"atom": "Al17", "which": "4.4 Å from the defect's centre", "place": "1.2 Å into the amorphous Al₂O₃ from interface 2", "bonds_angstrom": {"O84": 1.7, "O97": 1.711, "O111": 1.805, "O181": 1.852}, "iao_charge": 1.38, "Al 2p shift, eV": {"HSE06": 0.7, "r²SCAN": 0.68, "PBEsol": 0.67}, "parts_of_PBEsol's_shift_eV": {"initial_state": 0.54, "final_state": 0.13}, "change_eV": {"HSE06": 0.42, "r²SCAN": 0.42, "PBEsol": 0.39}, "parts_of_PBEsol's_change_eV": {"initial_state": 0.4, "final_state": -0.01}, "size_check_eV": -0.05}, {"atom": "Al1", "which": "2.4 Å from the defect's centre", "place": "0.9 Å into the amorphous Al₂O₃ from interface 2", "bonds_angstrom": {"O204": 1.727, "O185": 1.729, "O90": 1.789, "O74": 1.797}, "iao_charge": 1.4, "Al 2p shift, eV": {"HSE06": 1.1, "r²SCAN": 1.08, "PBEsol": 1.07}, "parts_of_PBEsol's_shift_eV": {"initial_state": 0.88, "final_state": 0.19}, "change_eV": {"HSE06": 1.5, "r²SCAN": 1.48, "PBEsol": 1.41}, "parts_of_PBEsol's_change_eV": {"initial_state": 1.39, "final_state": 0.02}, "size_check_eV": 0.08}], "near_atoms_angstrom": {"H236": [0.0, 0.0, 0.0], "O74": [0.22, 0.54, 0.81], "O76": [-0.22, -0.45, -1.52], "Al1": [1.43, 1.82, 0.46], "O190": [1.83, -1.48, -0.6], "Al40": [-0.69, 0.27, 2.31], "Si142": [-1.43, 0.55, -1.98], "O102": [-2.4, 0.81, -0.73], "Si154": [1.05, -1.39, -2.0], "O90": [2.92, 0.93, 0.02], "Al3": [2.98, -0.82, 0.44], "O186": [-1.65, -1.17, 2.39], "O204": [0.79, 3.08, -0.53], "O126": [-0.78, 1.93, -2.49], "O93": [2.54, -1.15, 2.15], "O180": [0.5, 0.38, 3.57], "O185": [1.72, 2.5, 2.02], "Al17": [0.69, -4.27, 0.84]}, "PBEsol's initial-state changes of the near atoms' lines, with no hole, eV": {"O74 1s": 3.05, "O76 1s": 1.29, "Al1 2p": 1.39, "O190 1s": 0.67, "Al40 2p": 1.24, "Si142 2p": 0.72, "O102 1s": 0.72, "Si154 2p": 0.82, "O90 1s": 0.84, "Al3 2p": 0.44, "O186 1s": 0.66, "O204 1s": 0.75, "O126 1s": 0.64, "O93 1s": 0.53, "O180 1s": 0.76, "O185 1s": 0.74}}, {"charge": "−1", "net_spin_moment_mu_B": 0, "Fermi levels at which our DFT code's HSE06 has it lowest of the charges that stayed at the defect, in eV over the valence edge of amorphous Al₂O₃ where that layer comes nearest, in a gap of 5.44 eV": [3.93, 5.44], "place": "0.5 Å into the amorphous Al₂O₃ from interface 2", "new_bonds_angstrom": {"Al3–O74": 2.14, "Al12–O68": 2.26, "Al17–H236": 1.62, "O84–Si163": 1.91}, "broken_bonds_angstrom": {"Al37–O197": 2.8}, "atoms_with_a_hole": [{"atom": "O74", "which": "3.6 Å from the defect's centre", "place": "1.2 Å into the amorphous Al₂O₃ from interface 2", "bonds_angstrom": {"Al40": 1.745, "Al1": 1.76, "Al3": 2.138}, "bond_angles_degrees": [88, 123, 131], "iao_charge": -0.91, "O 1s shift, eV": {"HSE06": -0.7, "r²SCAN": -0.69, "PBEsol": -0.65}, "parts_of_PBEsol's_shift_eV": {"initial_state": -0.62, "final_state": -0.03}, "change_eV": {"HSE06": 0.42, "r²SCAN": 0.4, "PBEsol": 0.41}, "parts_of_PBEsol's_change_eV": {"initial_state": 0.42, "final_state": -0.01}, "size_check_eV": 0.07}, {"atom": "Al17", "which": "bonded to the added H", "place": "1.2 Å into the amorphous Al₂O₃ from interface 2", "bonds_angstrom": {"H236": 1.625, "O97": 1.741, "O111": 1.847, "O181": 1.913, "O84": 1.938}, "iao_charge": 1.18, "Al 2p shift, eV": {"HSE06": -0.74, "r²SCAN": -0.74, "PBEsol": -0.72}, "parts_of_PBEsol's_shift_eV": {"initial_state": -0.57, "final_state": -0.15}, "change_eV": {"HSE06": -1.02, "r²SCAN": -1.01, "PBEsol": -1.0}, "parts_of_PBEsol's_change_eV": {"initial_state": -0.71, "final_state": -0.29}, "size_check_eV": 0.05}, {"atom": "Al1", "which": "4.8 Å from the defect's centre", "place": "0.9 Å into the amorphous Al₂O₃ from interface 2", "bonds_angstrom": {"O204": 1.728, "O74": 1.76, "O185": 1.761, "O90": 1.784}, "iao_charge": 1.37, "Al 2p shift, eV": {"HSE06": -0.75, "r²SCAN": -0.74, "PBEsol": -0.65}, "parts_of_PBEsol's_shift_eV": {"initial_state": -0.82, "final_state": 0.17}, "change_eV": {"HSE06": -0.34, "r²SCAN": -0.34, "PBEsol": -0.32}, "parts_of_PBEsol's_change_eV": {"initial_state": -0.31, "final_state": -0.01}, "size_check_eV": 0.19}], "near_atoms_angstrom": {"H236": [0.0, 0.0, 0.0], "Al17": [-0.83, -1.21, 0.7], "Al37": [2.22, -0.39, -0.39], "O190": [0.18, 1.88, -1.33], "Al3": [0.69, 2.24, 0.29], "O97": [-0.33, -0.63, 2.26], "O84": [-0.65, -2.28, -0.91], "O101": [1.5, -1.02, -1.79], "O221": [2.0, -1.11, 1.22], "Si144": [0.01, -1.48, -2.19], "O209": [-1.0, -0.24, -2.44], "O99": [2.31, 1.34, 0.16], "Al14": [1.35, 0.09, 2.42], "O93": [0.69, 1.75, 2.08], "Si154": [-0.79, 1.35, -2.44], "O181": [-2.7, -0.77, 0.79], "O111": [-1.17, -2.94, 1.23], "O74": [-1.12, 3.29, 0.75], "Al1": [-0.28, 4.79, 0.39]}, "PBEsol's initial-state changes of the near atoms' lines, with no hole, eV": {"Al17 2p": -0.71, "Al37 2p": -0.52, "O190 1s": -0.86, "Al3 2p": -0.3, "O97 1s": -1.13, "O84 1s": 0.33, "O101 1s": -0.13, "O221 1s": -0.46, "Si144 2p": -0.05, "O209 1s": -0.21, "O99 1s": -0.4, "Al14 2p": -0.58, "O93 1s": -0.77, "Si154 2p": -0.58, "O181 1s": -0.72, "O111 1s": -0.99}}], "agreement_of_the_functionals_on_the_changes": {"margin": 0.1, "all methods": {"on_each_atom's_sign": {"agree": 6, "disagree": 0}, "on_each_pair's_order": {"agree": 14, "disagree": 0, "too_close_to_tell": 1}}, "r²SCAN against HSE06": {"on_each_atom's_sign": {"agree": 6, "disagree": 0}, "on_each_pair's_order": {"agree": 14, "disagree": 0, "too_close_to_tell": 1}, "mean_difference": -0.01, "mean_absolute_difference_as_percent_of_the_mean_size": 1.1, "mean_absolute_difference_in_changes_between_atoms_as_percent_of_their_mean_size": 1.0}, "PBEsol against HSE06": {"on_each_atom's_sign": {"agree": 6, "disagree": 0}, "on_each_pair's_order": {"agree": 14, "disagree": 0, "too_close_to_tell": 1}, "mean_difference": -0.0533, "mean_absolute_difference_as_percent_of_the_mean_size": 5.4, "mean_absolute_difference_in_changes_between_atoms_as_percent_of_their_mean_size": 5.4}}, "median minutes for one hole on 32 CPUs, with each functional starting from the last one's orbitals": {"PBEsol": 2.6, "r²SCAN": 3.1, "HSE06": 12.6}, "run_times": ["single points of the ground state in VASP, in PBEsol, then r²SCAN, then HSE06, 3 runs (235 to 236 atoms): 1,478 to 2,111 s each on 32 vCPUs (AMD EPYC, Intel Xeon).", "single points with a core hole in VASP, in PBEsol, then r²SCAN, then HSE06, 18 runs (235 to 236 atoms): 809 to 1,622 s each on 32 vCPUs (AMD EPYC, Intel Xeon)."]}